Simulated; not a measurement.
{"what": "The passage of one Pd atom through monolayer 1H-MoSe₂ with two neighbouring empty Se columns.", "series": ["Metals through monolayer 1H-MoSe₂ with two neighbouring empty Se columns (the metal changes)", "Pd through openings in monolayer 1H-MoSe₂ (the opening changes)"], "method": "Plane-wave PAW DFT in our DFT code, with a smooth cutoff about 450 eV, Gaussian smearing of 0.01 eV, a dipole correction and a search for lower electronic states at each minimum and top. Structures, and every value that names no other method, are from r²SCAN+rVV10 on Γ alone, at its own lattice constant. The values of HSE06+rVV10, rev-vdW-DF2, RPBE are single points at those structures, and not their own minima or saddles. HSE06's rVV10 has our DFT code's own fitted damping. RPBE has no dispersion. VASP 6.6.1 repeated r²SCAN+rVV10's single points with its own PAW datasets, at 600 eV. Each value under energies includes the change that r²SCAN+rVV10 gave on a Γ-centred 3×3 k-mesh. The periodic cell is neutral, with one guest, and the sheet free-standing, with no substrate, metal film or field. Energies are static, with no zero-point or thermal terms, and with collinear spin and no spin–orbit coupling.", "search": "The learned potential PET-MAD-S 1.6 proposed the structures: it dropped the atom on up to ten spots of each face (or of one, where they're alike) and put it at 16 random places in the sheet, all within 3.1 Å of the defect's middle, and relaxed 10 ways through, of which 1 had its minima relaxed in DFT. The minima and tops given here were then relaxed in r²SCAN+rVV10, with every atom free and the cell fixed, the tops by a climbing elastic band. The atom was also dropped into the widest channel in r²SCAN+rVV10 itself. The path is the lowest over all those hops, which may be joined through copies by symmetry. Hops that looked far lower than the highest weren't climbed. No path was tried on which the atom stays behind in place of one of the sheet's, so a lower route may exist. The landings and the path were chosen on the coarser k-mesh. In choosing the deepest minimum, one more within 0.15 eV of the lowest was also compared on the finer one.", "lab_check": "The barriers are unchecked, as we found no measured one for a metal's passage through a known opening. Against related measurements, mostly on supported sheets or bulk crystals, r²SCAN+rVV10 missed two of our marks. Taking a top under the free atom's energy plus 0.3 eV as passable, it gave 4 of 5 reported outcomes (3 of them inferred with DFT's help), but not the only one that was blocked, Au at bilayer silica. For K on graphene it gave a binding 46% (0.46 eV) stronger, and a height just over 7% lower, than those on graphite, against marks of 25% and 7%. It met our marks on 6 bond lengths in graphene's holes (1.2% off on average; 4 are EXAFS fits of N-doped carbon powders) and on adatoms' sites and magnetism (5 of 6 right, but not Co's site).", "known_errors": "The search can miss a lower path or minimum. A second one, with other random starts and twice the effort, moved 5 of 58 random cases' barriers by over 0.1 eV: one down by 0.4 eV (53%), and four up by 8 to 14%. Another learned potential led DFT to a barrier over 0.1 eV lower in 2 of 27 (by 4 to 5%), and to such a deeper minimum in 1 of 28 (by 7% of its binding). Cells about twice as large moved 10 barriers by 0.05 eV on average (1.5% of their mean, but 45% of the smallest), and their binding energies by up to 7%, though the cases that depend most on the k-mesh weren't among them. In 4 cases VASP, on the same structures, differed by up to 0.02 eV in the barrier (at most 8%) and up to 0.13 eV in the binding energy (29% of that one).", "definitions": "A minimum counts if the guest has pulled none of the sheet's atoms from its place and lies within 3.9 Å of the defect's axis, or else only where no other was found. A landing is the lowest such one that an atom dropped from that side relaxed into, which can lie within the sheet, or at which the proposed paths stopped at over 2.2 Å from the middle on that side, if the way from there has the same top. A barrier is the path's top over that landing, so it leaves out the energy to get away again afterwards. The binding energy is the free atom's and the empty sheet's, less that of the deepest minimum that counts, which needn't lie on the path. A height is over the sheet's middle plane, as that lies about the atom. The solid metal is fcc Pd.", "empty_sheet": {"cell": "Mo27Se50", "unstrained_lattice_constant_A": 3.304, "faces_are_alike": true, "widest_straight_channel_radius_to_the_nuclei_A": 2.0, "cell_moment_muB": {"r²SCAN+rVV10": 0.0, "HSE06+rVV10": 0.0, "rev-vdW-DF2": 0.0, "RPBE": 0.0, "r²SCAN+rVV10 in VASP": 0.0}, "highest_filled_and_lowest_empty_level_from_the_upper_vacuum_eV": {"r²SCAN+rVV10": [-5.41, -4.77], "HSE06+rVV10": [-5.7, -4.52]}, "about": "This is the lowest form that was found from starts near the plain cut. One whose atoms have hopped to other sites could be lower.", "largest_move_as_the_opening_relaxed_A": 1.86}, "free_atom_moment_muB": {"r²SCAN+rVV10": 0.0, "HSE06+rVV10": 0.0, "rev-vdW-DF2": 0.0, "RPBE": 0.0, "r²SCAN+rVV10 in VASP": 0.0}, "outcome": "In r²SCAN+rVV10 the opening holds the atom 1.7 eV more tightly than the perfect sheet does, so getting away costs more than passing.", "energies": {"barrier_from_above_eV": {"r²SCAN+rVV10": 0.26, "HSE06+rVV10": 0.22, "rev-vdW-DF2": 0.21, "RPBE": 0.33, "r²SCAN+rVV10 in VASP": 0.26}, "binding_energy_eV": {"r²SCAN+rVV10": 4.17, "HSE06+rVV10": 3.56, "rev-vdW-DF2": 4.04, "RPBE": 3.07, "r²SCAN+rVV10 in VASP": 4.16}, "top_over_the_free_atom_eV": {"r²SCAN+rVV10": -3.89, "HSE06+rVV10": -3.42, "rev-vdW-DF2": -3.57, "RPBE": -2.38, "r²SCAN+rVV10 in VASP": -3.85}, "top_over_the_deepest_minimum_eV": {"r²SCAN+rVV10": 0.29, "HSE06+rVV10": 0.14, "rev-vdW-DF2": 0.48, "RPBE": 0.69, "r²SCAN+rVV10 in VASP": 0.31}, "deepest_minimum_over_the_solid_metal_eV": {"r²SCAN+rVV10": 0.27}, "top_over_the_solid_metal_eV": {"r²SCAN+rVV10": 0.55}, "deepest_minimum_over_an_adatom_on_the_perfect_sheet_eV": {"r²SCAN+rVV10": -1.68, "HSE06+rVV10": -1.49, "rev-vdW-DF2": -1.87, "RPBE": -1.68}, "top_over_an_adatom_on_the_perfect_sheet_eV": {"r²SCAN+rVV10": -1.4, "HSE06+rVV10": -1.35, "rev-vdW-DF2": -1.39, "RPBE": -0.99}}, "agreement": {"barrier_from_above": "The 4 functionals span 0.12 eV (46% of r²SCAN+rVV10's value), and agree on the sign.", "binding_energy": "The 4 functionals span 1.10 eV (26% of r²SCAN+rVV10's value), and agree on the sign.", "top_over_the_free_atom": "The 4 functionals span 1.51 eV (39% of r²SCAN+rVV10's value), and agree on the sign."}, "rates": {"about": "log₁₀ of the passages a second of an atom at the upper landing, by Arrhenius's law with an assumed, and not calculated, attempt frequency of 10¹³ per second. It leaves out getting away on the far side, and the atom's leaving by easier ways.", "at_100_C": {"r²SCAN+rVV10": 9.5, "HSE06+rVV10": 10.0, "rev-vdW-DF2": 10.2, "RPBE": 8.5, "spread_in_decades": 1.6}, "at_400_C": {"r²SCAN+rVV10": 11.1, "HSE06+rVV10": 11.4, "rev-vdW-DF2": 11.4, "RPBE": 10.5, "spread_in_decades": 0.9}}, "landing_from_above": {"height_A": 1.32, "nearest_neighbours_A": {"Mo": [2.46, 2.54], "Se": [2.56, 2.63, 2.76]}, "guest_hirshfeld_moment_muB": 0.0, "guest_bader_charge_e": -0.22, "largest_move_of_a_sheet_atom_A": 0.27, "cell_moment_muB": {"r²SCAN+rVV10": 0.0, "HSE06+rVV10": 0.0, "rev-vdW-DF2": 0.0, "RPBE": 0.0, "r²SCAN+rVV10 in VASP": 0.0}, "highest_filled_and_lowest_empty_level_from_the_upper_vacuum_eV": {"r²SCAN+rVV10": [-5.33, -4.8], "HSE06+rVV10": [-5.6, -4.63]}}, "deepest_minimum": {"height_A": 1.99, "nearest_neighbours_A": {"Mo": [2.63, 2.66, 2.7], "Se": [2.79]}, "guest_hirshfeld_moment_muB": 0.0, "guest_bader_charge_e": -0.19, "sheet_bonds_opened": ["Mo–Se from 2.53 to 3.64 Å", "Mo–Se from 2.53 to 3.64 Å", "Mo–Mo from 2.35 to 2.91 Å"], "sheet_bonds_made": ["Mo–Se from 4.20 to 2.69 Å", "Mo–Se from 4.20 to 2.69 Å"], "largest_move_of_a_sheet_atom_A": 1.5, "cell_moment_muB": {"r²SCAN+rVV10": 0.0, "HSE06+rVV10": 0.0, "rev-vdW-DF2": 0.0, "RPBE": 0.0, "r²SCAN+rVV10 in VASP": 0.0}, "highest_filled_and_lowest_empty_level_from_the_upper_vacuum_eV": {"r²SCAN+rVV10": [-5.43, -4.69], "HSE06+rVV10": [-5.71, -4.56]}}, "top_of_the_path": {"height_A": 0.5, "nearest_neighbours_A": {"Mo": [2.31, 2.56, 2.69], "Se": [2.62]}, "guest_hirshfeld_moment_muB": 0.0, "guest_bader_charge_e": -0.18, "largest_move_of_a_sheet_atom_A": 0.38, "cell_moment_muB": {"r²SCAN+rVV10": 0.0, "HSE06+rVV10": 0.0, "rev-vdW-DF2": 0.0, "RPBE": 0.0, "r²SCAN+rVV10 in VASP": 0.0}, "highest_filled_and_lowest_empty_level_from_the_upper_vacuum_eV": {"r²SCAN+rVV10": [-5.35, -4.83], "HSE06+rVV10": [-5.61, -4.67]}, "energy_of_bending_the_sheet_alone_eV": 0.46}, "path": {"about": "From above to below, in r²SCAN+rVV10, without the finer mesh. Energies count from the landing from above, and the images' include the smearing's entropy.", "steps": [{"minimum_eV": 0.0, "height_A": 1.32, "nearest_neighbours_A": {"Mo": [2.46, 2.54], "Se": [2.56, 2.63, 2.76]}}, {"hop": "climbed", "top_eV": 0.26, "images_height_A": [1.32, 1.12, 0.5, -0.01, -0.63, -1.15, -1.33], "images_eV": [0.0, 0.07, 0.26, 0.17, 0.24, 0.07, 0.0], "images_cell_moment_muB": [0, 0, 0, 0, 0, 0, 0], "its_dips_relaxed": [{"minimum_eV": 0.17, "height_A": 0.0, "nearest_neighbours_A": {"Mo": [2.29, 2.54, 2.66], "Se": [2.7, 2.7]}}]}, {"minimum_eV": 0.0, "height_A": -1.32, "nearest_neighbours_A": {"Mo": [2.46, 2.54], "Se": [2.56, 2.63, 2.76]}}], "crosses_this_far_from_the_axis_A": 2.9}, "structures": {"about": "Cartesian positions in Å, from r²SCAN+rVV10, of the guest and of 24 of the sheet's atoms about its way.", "cell": [[14.866, 8.583, 0.0], [-14.866, 8.583, 0.0], [0.0, 0.0, 17.0]], "empty": ["Mo 4.09 -3.28 0.00", "Mo 2.14 -0.85 0.00", "Se 3.93 -1.35 1.68", "Se 3.93 -1.35 -1.68", "Mo 5.65 -0.39 0.00", "Mo -0.38 -0.86 0.00", "Mo -2.23 2.57 0.00", "Mo 0.11 2.32 0.00", "Se 0.83 0.56 1.72", "Se 0.83 0.56 -1.72", "Mo -0.78 5.26 0.00", "Se 0.81 4.11 1.64", "Se 0.81 4.11 -1.64", "Mo 4.16 2.47 0.00", "Se 5.73 1.48 1.66", "Se 5.73 1.48 -1.66", "Mo 2.55 5.16 0.00", "Se 4.18 4.30 1.67", "Se 4.18 4.30 -1.67", "Mo 0.88 -3.24 0.00", "Se 2.47 -4.24 1.67", "Se 2.47 -4.24 -1.67", "Se -2.21 -1.35 1.67", "Se -2.21 -1.35 -1.67"], "landing_from_above": ["Pd 3.07 0.97 1.35", "Mo 4.07 -3.32 -0.01", "Mo 2.08 -0.94 -0.01", "Se 3.94 -1.48 1.73", "Se 3.91 -1.37 -1.65", "Mo 5.62 -0.40 0.07", "Mo -0.41 -0.91 0.00", "Mo -2.22 2.55 0.00", "Mo 0.11 2.26 0.03", "Se 0.60 0.54 1.85", "Se 0.78 0.50 -1.71", "Mo -0.75 5.23 0.00", "Se 0.89 4.10 1.62", "Se 0.88 4.06 -1.60", "Mo 4.22 2.69 0.02", "Se 5.75 1.54 1.71", "Se 5.71 1.51 -1.61", "Mo 2.60 5.22 -0.01", "Se 4.23 4.45 1.72", "Se 4.21 4.43 -1.75", "Mo 0.85 -3.30 0.00", "Se 2.45 -4.29 1.66", "Se 2.45 -4.26 -1.68", "Se -2.26 -1.39 1.66", "Se -2.23 -1.39 -1.68"], "deepest_minimum": ["Pd -0.85 1.19 2.00", "Mo 4.07 -3.30 0.00", "Mo 2.16 -0.65 0.01", "Se 3.95 -1.40 1.65", "Se 3.94 -1.41 -1.64", "Mo 5.69 -0.47 0.00", "Mo -0.55 -0.51 0.01", "Mo -2.31 2.28 0.01", "Mo 0.59 2.20 0.00", "Se 2.17 1.24 1.68", "Se 2.17 1.23 -1.68", "Mo -0.83 5.19 0.00", "Se 0.77 4.13 1.64", "Se 0.76 4.13 -1.64", "Mo 3.99 2.30 0.00", "Se 5.70 1.43 1.64", "Se 5.69 1.42 -1.65", "Mo 2.44 5.17 0.00", "Se 4.08 4.22 1.64", "Se 4.08 4.22 -1.65", "Mo 0.83 -3.08 0.00", "Se 2.39 -4.19 1.65", "Se 2.40 -4.19 -1.65", "Se -2.14 -1.26 1.70", "Se -2.16 -1.24 -1.68"], "top_of_the_path": ["Pd 2.53 1.50 0.52", "Mo 4.07 -3.28 0.01", "Mo 2.04 -0.96 0.02", "Se 3.90 -1.35 1.69", "Se 3.89 -1.33 -1.65", "Mo 5.63 -0.34 0.02", "Mo -0.48 -0.96 -0.02", "Mo -2.31 2.57 -0.01", "Mo 0.00 2.25 0.03", "Se 0.53 0.43 1.82", "Se 0.69 0.48 -1.70", "Mo -0.76 5.23 0.01", "Se 0.86 4.04 1.63", "Se 0.86 4.04 -1.59", "Mo 4.42 2.74 0.03", "Se 5.84 1.53 1.70", "Se 5.80 1.52 -1.67", "Mo 2.62 5.16 0.01", "Se 4.27 4.46 1.77", "Se 4.24 4.43 -1.75", "Mo 0.84 -3.32 0.00", "Se 2.46 -4.26 1.68", "Se 2.47 -4.25 -1.67", "Se -2.29 -1.43 1.66", "Se -2.28 -1.42 -1.70"]}, "run_times": ["relaxation with r²SCAN+rVV10 in our DFT code (3 atoms): 7 s on 8 vCPUs (AMD EPYC).", "starting structures, relaxed by the learned potential PET-MAD-S 1.6 (77 atoms): 75 s on 4 vCPUs (AMD EPYC).", "r²SCAN+rVV10 relaxations in our DFT code, with searches for lower electronic states, 28 runs (77 to 78 atoms): 152 to 1,369 s each on 16 vCPUs (AMD EPYC, AMD EPYC 9755, Intel Xeon).", "a search for resting places and paths, by the learned potential PET-MAD-S 1.6 (78 atoms): 758 s on 8 vCPUs (AMD EPYC).", "r²SCAN+rVV10 climbing elastic band in our DFT code, with a search for lower electronic states at its top (78 atoms): 446 s on 16 vCPUs (AMD EPYC).", "single points in our DFT code, with searches for lower electronic states, by r²SCAN+rVV10, rev-vdW-DF2, RPBE, 5 runs (1 to 78 atoms): 143 to 1,313 s each on 16 vCPUs (AMD EPYC, Intel Xeon 6975P-C).", "HSE06+rVV10 single point in our DFT code, started from r²SCAN+rVV10's, with searches for lower electronic states, 4 runs (1 to 78 atoms): 25 to 102 s each on one H200.", "HSE06+rVV10 single point in our DFT code, started from r²SCAN+rVV10's, with searches for lower electronic states (78 atoms): 70 s on one H100.", "single points in our DFT code, with searches for lower electronic states, by r²SCAN+rVV10 (77 atoms): 425 s on 16 vCPUs (AMD EPYC).", "r²SCAN+rVV10 relaxation of the solid metal in our DFT code (1 atoms): 8 s on 8 vCPUs (AMD EPYC)."]}